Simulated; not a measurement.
{"formula": "Ag6AuZn2", "space_group": "C2/m", "property": "plasma frequency and Fermi velocity", "method": {"name": "r²SCAN", "program": "The DFT code and BoltzTraP2 26.3.1", "known_error": "In our tests on 28 metals, its plasma frequencies missed the measured ones by 13% in the median and were mostly too high, most of all in the magnets Fe and FeSn, at 1.7 and 2.6 times the measured."}, "notes": ["BoltzTraP2 interpolated the bands from 8897 irreducible k-points. The sums over the Fermi surface are at 300 K, without spin–orbit coupling. The plasma frequency is Drude's, unscreened. All electrons are taken to have one mean free path λ, which isn't calculated. Correlations that make electrons heavier are left out."], "structure": {"cell": {"a": 10.559, "b": 2.964, "c": 10.035, "beta": 107.99}, "sites": [["Ag", "4i", 0.0198, 0, 0.3522], ["Ag", "4i", 0.3121, 0, 0.4131], ["Ag", "4i", 0.3293, 0, 0.1248], ["Au", "2a", 0, 0, 0], ["Zn", "4i", 0.3502, 0, 0.794]], "relaxed_in": "r²SCAN", "starting_structure": "a calculated one from the Alexandria database"}, "values": {"plasma_frequency_eV": 7.52, "rms_fermi_velocity_1e5_m_per_s": 11.8, "resistivity_times_mean_free_path_1e-16_ohm_m2": 10.7, "lowest_plasma_frequency_eV": 7.0, "highest_plasma_frequency_eV": 8.0, "resistivity_times_mean_free_path_along_best_axis_1e-16_ohm_m2": 9.03, "resistivity_times_mean_free_path_along_worst_axis_1e-16_ohm_m2": 12.9}, "ground_state": {"method": "r²SCAN", "program": "dft", "energy_above_hull_meV_per_atom": 15, "magnetic_order": "none"}, "notes_on_the_results": {"notes": ["The plasma frequency is 8.00 eV along b, 7.51 at 14° from [101] and 7.00 at 17° from [10−1], with a root mean square of 7.52. On their own k-mesh, these sums have 0.26 states per eV and atom at the Fermi level.", "The resistivity times λ is 9.03 × 10⁻¹⁶ Ω m² along b, 10.9 at 13° from [101] and 12.9 at 16° from [10−1], with a harmonic mean of 10.7."]}, "run_times": {"this_property": ["r²SCAN single point with band energies, 21 runs (9 atoms, 320 k-points): from 11 s (bands at 148 k-points) to 1.7 min (bands at 890 k-points) on 16 vCPUs, summing to 11 min.", "BoltzTraP2, band interpolation and Boltzmann transport, 4 runs (9 atoms, 7 bands): from 11 s (482 irreducible k-points) to 69 s (2,818 irreducible k-points) on 4 vCPUs (AMD EPYC), summing to 2.0 min.", "BoltzTraP2, band interpolation and Boltzmann transport (9 atoms, 7 bands, 8,897 irreducible k-points): 3.6 min on 32 vCPUs (AMD EPYC).", "Together these used 4.9 vCPU-hours."]}}